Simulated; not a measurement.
{"formula": "CrMnPt6", "space_group": "P4/mmm", "property": "orbital make-up of the electronic states", "method": {"name": "r²SCAN, with Löwdin's projections of the states", "program": "our DFT code", "known_error": "In our tests on 61 crystals, our DFT code and VASP agreed within 0.05 eV on a centre and 1 point on a share nine times in ten, but another choice of orbitals often changes a share by 10 to 60% of itself, and typically moves a centre by 0.1 eV, or by 0.3 for an early metal's d and 0.7 for a metal's p."}, "notes": ["Our DFT code projects the states on free atoms' orbitals, made orthogonal by Löwdin's method, and our own script averages over energy, so counts and shares are approximate.", "A shell's centre is the mean energy of the middle 80% of its filled states, over all its element's atoms, and its marks are the means around their 10% and 90% points. Its count includes its share of the bonds, so a formally empty shell has one too.", "Energies are from the Fermi level, and states are counted down to −12 eV, or −17 for Cr 3d. A shell may have gaps between its marks, so its centre is a mean and needn't be a level. Weight in a distant band can pull a mark far out, and the centre too.", "Densities of states are of both spins, and are converged to about 5%, except beside narrow peaks and in dips. Those at the Fermi level are averaged over about 0.1 eV, so beside a steep edge they take in its tail.", "The rest of the states lies in shells that aren't named, such as most elements' outer s, or in no orbital, as between the atoms. Most metals' empty p shells aren't projected on, so their neighbours' counts and shares take in part of that weight.", "These states are calculated without spin–orbit coupling, which would split Pt 5d.", "The remaining notes are on the crystal's structure and ground state.", "r²SCAN puts the magnetic metals Cr, Fe and Co too low in energy beside many of their compounds, so one that has been made can seem unstable, most of all where that element is among its competing phases.", "r²SCAN can give a metal moments that are too large, or that the real one lacks, and can choose the wrong order."], "caution": "The crystal's structure or ground state is in some doubt; see the notes after the results.", "values": {"filled_shells": {"Cr 3d": {"electrons_per_atom": 4.9, "centre_eV": -2.09, "lower_mark_eV": -5.3, "upper_mark_eV": -0.3}, "Mn 3d": {"electrons_per_atom": 5.5, "centre_eV": -2.97, "lower_mark_eV": -5.3, "upper_mark_eV": -1.1}, "Pt 5d": {"electrons_per_atom": 9.0, "centre_eV": -3.58, "lower_mark_eV": -6.0, "upper_mark_eV": -1.0}}, "states_at_the_fermi_level_per_eV_per_atom": 1.13, "mean_states_per_eV_per_atom_in_ranges_from_the_fermi_level": {"−1.5 to 0 eV": 1.03, "−0.3 to 0 eV": 1.0, "0 to 0.3 eV": 0.86, "0 to 1.5 eV": 0.43}, "shares_at_the_fermi_level_percent": {"Pt 5d": 66, "Cr 3d": 26, "Mn 3d": 2, "the rest": 6}, "states_at_the_fermi_level_per_eV_per_atom_of_its_element": {"Cr 3d": 2.38, "Mn 3d": 0.22, "Pt 5d": 0.99}}, "structure": {"cell": {"a": 3.903, "c": 7.826}, "sites": [["Cr", "1a", 0, 0, 0], ["Mn", "1b", 0, 0, 0.5], ["Pt", "1c", 0.5, 0.5, 0], ["Pt", "1d", 0.5, 0.5, 0.5], ["Pt", "4i", 0, 0.5, 0.2483]], "relaxed_in": "r²SCAN", "starting_structure": "a calculated one from the Materials Project"}, "ground_state": {"method": "r²SCAN", "program": "our DFT code", "energy_above_hull_meV_per_atom": 4, "magnetic_order": "antiferromagnetic", "kind_of_order_is_decided_in_this_method": false}, "notes_on_the_results": {"notes": ["Within 1.5 eV of the Fermi level the density of states, per eV and atom and averaged over about 0.1 eV, is highest (1.38) at −1.30 eV. Within 1.5 eV of the Fermi level it is lowest (0.12) at the upper end of that range.", "The remaining notes are on the crystal's structure and ground state.", "The magnetic order is undecided, since the lowest states are too close to rank with confidence.", "In its magnetic order, a distortion shifts atoms by up to 0.02 Å, which is averaged out in the structure that is given."]}, "run_times": {"this_property": ["Our DFT code, r²SCAN single point with density of states (16 atoms, 243 k-points, 1,445-point k-mesh for the density of states, spin-polarised): 85 s on 16 vCPUs (AMD EPYC)."]}}